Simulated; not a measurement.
{"title": "B₂H₆(g) → BH₃* + BH₃(g), at two bonded surface atoms (bare Ge and bare Ge) on otherwise H-covered Si(110)", "sort": "dissociative adsorption", "process": "epitaxy on Si from the vapour, or its doping, pretreatment or contamination", "equation": "B₂H₆(g) → BH₃* + BH₃(g)", "surface": "H-covered Si(110): unreconstructed. Each dangling bond bears H, except at the reacting site. The site is two bonded surface atoms (Ge and Ge), which are bare. What it costs to uncover a site isn't counted. In the equation, * marks a group on the surface.", "molecules": ["diborane"], "series": [{"series": "dissociative adsorption, as the site's atoms change (reaction: B₂H₆(g) → BH₃* + BH₃(g); crystal: Si; face: (110); cover of the other sites: H; site: two bonded surface atoms)", "what_changes": "the site's atoms", "here": "at two bonded surface atoms (bare Ge and bare Ge)"}, {"series": "dissociative adsorption, as the face changes (reaction: B₂H₆(g) → BH₃* + BH₃(g); crystal: Si; cover of the other sites: H; site's atoms: Ge and Ge)", "what_changes": "the face", "here": "(110), at two bonded surface atoms (bare Ge and bare Ge)"}, {"series": "dissociative adsorption, as the reaction changes (crystal: Si; face: (110); cover of the other sites: H; at two bonded surface atoms (bare Ge and bare Ge))", "what_changes": "the reaction", "here": "B₂H₆(g) → BH₃* + BH₃(g)"}], "method": {"slab": "The slab has 5 atomic layers, and was built at the bulk's r²SCAN+rVV10 lattice constants. Its lowest layer is held, as is the underside's ending of H. The top's reconstruction and cover were chosen, and weren't tested against others. For this record DFT relaxed all but the 24 held atoms of the slab's 82 (Ge₂Si₅₈H₂₂), in a periodic cell of 11.53 by 10.87 Å at 90° (1.25 nm²) that is 27.5 Å high.", "dft": "Plane-wave PAW DFT in our DFT code, with a cutoff of 510 eV (around which the plane waves fade out), a 2×2 mesh of k-points shifted from Γ by 0.5 and 0.5 of a step, Gaussian smearing of 0.02 eV and a dipole correction. Each gas is one molecule in a box, at the same cutoff. Structures were converged on r²SCAN+rVV10's own forces, to 0.03 eV/Å unless a doubt says otherwise, by our optimiser, in which a learned potential only chooses the next point. Each energy is then a single point with a search for lower electronic states, magnetic ones included. The values in HSE06-D3(BJ), rev-vdW-DF2 and RPBE are such single points on r²SCAN+rVV10's structures, and not those methods' own minima or saddles. RPBE has no dispersion term, so can put a state that dispersion binds, as it does a large adsorbed molecule, far too high.", "search": "Paths were searched with the potential PET-MAD (PET-MAD-S 1.6, learned from r²SCAN without spin), with D3(BJ) added. From 2 choices of reacting atoms it relaxed 112 poses with the bonds half made, tried to climb from 22 of them to saddles, and drove the bonds from 10 other starts, and found 15 paths, repeats included. 4 of the lowest paths were then tried in DFT. The record gives one that runs downhill from the gas if there is one, and otherwise the lowest, preferring those without side reactions. Each saddle has a negative curvature in DFT, and was followed down on both sides. A lower path, or another reaction altogether, may exist. Any barrier between the gas and the path's start wasn't searched for in DFT.", "clusters": "A value “on a cluster” is the slab's in HSE06-D3(BJ), plus the named method's less HSE06-D3(BJ)'s on H18B2Ge2Si4, which is cut from each structure around the reacting atoms, with H on its 10 cut bonds. A gas is its own cluster. Those runs are our DFT code's, all-electron and scalar-relativistic, with the functionals in x2c-TZVPPall with added diffuse functions, and with no counterpoise correction. CCSD(T) is on restricted Hartree–Fock orbitals, with a frozen core and frozen natural orbitals, in x2c-TZVPPall, and MP2 adds the step to x2c-QZVPPall with diffuse functions, without extrapolating. Whatever the cluster leaves out, such as most of a molecule's binding by dispersion, stays the hybrid's. As a test of the cut, the change from r²SCAN+rVV10 to HSE06-D3(BJ) in the reaction energy differs by 0.00 eV between cluster and slab, or 0% of that value.", "zero_point_terms": "They are harmonic, from the vibrations of 13 atoms at and around the reacting bonds, with all the others held. Each is for r²SCAN+rVV10's own states, and needn't suit a method whose value is between others.", "warnings": "The optimiser's points go through the program's interface for dynamics, which can warn of a trajectory's energy whenever the search jumps to an unrelated structure. A real change of electronic state at a given structure shows against its single point, and is then listed as a doubt."}, "known_errors": ["This sort of step missed our check against measurements. Against 3 measured activation energies of hydrides' and HCl's sticking on Si(001) and Ge(001), with zero-point terms added and the lowest of our mechanisms for each, r²SCAN+rVV10 was off by 0.33 eV on average (98% of their mean size), and too low in each. On the same structures the error was 0.26 eV (77%) in HSE06-D3(BJ), 0.21 eV (62%) in rev-vdW-DF2, 0.19 eV (57%) in RPBE. An apparent activation energy of sticking is only a rough measure of the saddle's energy from the gas.", "In 94 random steps of this kind, a second search with two to four times the tries found a path more than 0.1 eV lower, or one with no barrier, in 6, where barriers averaged 1.0 eV. Six slower ones hadn't ended, and neither search can find a mechanism that wasn't among its routes.", "On our structures, mostly of non-metals, VASP's single points repeated 133 of r²SCAN+rVV10's barriers to 0.008 eV on average (1% of their mean size), and 159 reaction energies to 0.012 eV (1%). A finer k-mesh moved such values by under 0.01 eV on average (under 1%), and by 0.17 eV at most.", "Energies are electronic ones, extrapolated to no smearing, with no zero-point, thermal or entropy terms and no spin–orbit coupling. They hold for this slab and coverage, and the slab's size wasn't varied for this case."], "doubts": ["Some of these results are doubtful; see the notes after them."], "reacting_bonds": {"site_and_mechanism": "one BH₃ stays on a surface Ge atom", "bonds_to_form": ["B83–Ge2"], "bonds_to_break": ["B83–B84", "B83–H85", "B84–H86"], "bonds_free_to_break_or_stay": ["B83–H87"]}, "outcome": "One saddle was found on the path. After that the atoms had to be dragged into the product's bonding, and fell out of it when they were let go, so the path's end is no minimum. The path's end lies 0.43 eV above the saddle, so the whole step needs more than its barrier. The path's largest rise is from the path's start to the products apart.", "values": [{"quantity": "barrier, for a part of the step"}, {"quantity": "saddle's energy from the gas, for a part of the step"}, {"quantity": "largest rise", "definition": "Each method's own largest rise from one state to a later one, between the reactants and the products, among the states that it calculated. In r²SCAN+rVV10 it's from the path's start to the products apart.", "eV": {"r²SCAN+rVV10": 1.13, "CCSD(T) on a cluster": 1.03, "HSE06-D3(BJ)": 1.27, "rev-vdW-DF2": 1.27, "RPBE": 1.25, "ωB97M-V on a cluster": 1.15}, "agreement": "The slab's 3 methods with dispersion span 0.14 eV, or 12% of r²SCAN+rVV10's value.", "zero_point_term_to_add_eV": {"r²SCAN+rVV10": -0.21}}, {"quantity": "adsorption energy", "definition": "The energy of the path's start less that of the reactants apart. It's negative where the gas binds, before it reacts. Only places near the reacting sites were searched.", "eV": {"r²SCAN+rVV10": -0.29, "CCSD(T) on a cluster": -0.31, "HSE06-D3(BJ)": -0.38, "rev-vdW-DF2": -0.28, "RPBE": 0.17, "ωB97M-V on a cluster": -0.36}, "agreement": "The slab's 3 methods with dispersion agree on the sign, and span 0.10 eV, or 34% of r²SCAN+rVV10's value. RPBE, without dispersion, has the opposite sign to r²SCAN+rVV10.", "zero_point_term_to_add_eV": {"r²SCAN+rVV10": 0.02}}, {"quantity": "reaction energy", "definition": "The energy of the products apart less that of the reactants apart. It's negative where the step releases energy. The surface after was relaxed from this path's end, and may not be in its lowest form.", "eV": {"r²SCAN+rVV10": 0.84, "CCSD(T) on a cluster": 0.72, "HSE06-D3(BJ)": 0.88, "rev-vdW-DF2": 0.99, "RPBE": 1.25, "ωB97M-V on a cluster": 0.79}, "agreement": "The slab's 3 methods with dispersion agree on the sign, and span 0.15 eV, or 18% of r²SCAN+rVV10's value. RPBE, without dispersion, has the same sign as r²SCAN+rVV10.", "zero_point_term_to_add_eV": {"r²SCAN+rVV10": -0.18}}], "notes": ["Where two minima follow each other on the path, the saddle between them wasn't located. They can differ in conformation or in bonding.", "A separate search over sites and conformers found no product of this equation alone that lies more than 0.05 eV below this path's.", "The first path began above the adsorbed complex, and had its top at +0.90 eV from the reactants apart in r²SCAN+rVV10. So the potential also drove the step's bonds from that complex, and DFT tried the lowest of those paths. This record gives the second path. The first's last energy is +1.08 eV.", "No rate is given, since the barrier or the vibrations that were calculated don't support one."], "states": {"about": "All of these are r²SCAN+rVV10's, unless a key names another method. An atom's number is its place in the cell, and a bonded neighbour is any atom within about 1.3 times the sum of the covalent radii, which at a saddle can be a mere contact. Energies count from the surface before the step, with any arriving gas far away. An imaginary wavenumber is from DFT's curvature along a direction that the optimiser's model gave, so its size is a lower limit. Stiff vibrations are the harmonic ones above 1300 cm⁻¹, of the atoms around the reacting bonds alone. Bader's charges are left out where their basins were doubtful, and on a slab with covalent bonds between like atoms, where their signs can mislead. Löwdin's are on another scale, and are too positive by the electrons that their orbitals miss, as their mean shows. A slab's gap and edges are those of the whole thin slab at its k-points, surface states and underside included, so they aren't the material's own. Those points omit Γ, so they can overstate even the slab's gap, and serve only to compare states. Where a molecule has no bound empty level, its LUMO is a state of its box. The dipole is the whole cell's, and is positive where its positive end is on top.", "in_order": [{"state": "the surface before the step", "is": "a minimum", "stiff_vibrations_per_cm": [2130], "bonded_neighbours_Å": {"Ge2": "Ge5 2.40, Si4 2.44, Si14 2.52"}, "loewdin_charges_e": {"Ge2": -0.13, "mean of all atoms": 0.04}, "gap_eV": {"r²SCAN+rVV10": 1.15, "HSE06-D3(BJ)": 1.58}, "band_edges_from_the_vacuum_eV": {"r²SCAN+rVV10": {"highest_filled": -5.23, "lowest_empty": -4.08}, "HSE06-D3(BJ)": {"highest_filled": -5.43, "lowest_empty": -3.86}}, "dipole_e_Å": -0.05}, {"state": "the arriving gas", "is": "a molecule of B₂H₆", "lengths_Å": {"B83–B84": 1.75, "B83–H85": 1.31, "B84–H86": 1.31, "B83–H87": 1.19}, "stiff_vibrations_per_cm": [1711, 1884, 2027, 2189, 2600, 2614, 2691, 2706], "bonded_neighbours_Å": {"B83": "H87 1.19, H88 1.19, H86 1.31, H85 1.31, B84 1.75", "B84": "H90 1.19, H89 1.19, H85 1.31, H86 1.31, B83 1.75", "H85": "B84 1.31, B83 1.31", "H86": "B83 1.31, B84 1.31"}, "loewdin_charges_e": {"B83": -0.15, "B84": -0.15, "H85": 0.21, "H86": 0.21, "mean of all atoms": 0.05}, "homo_lumo_gap_eV": {"r²SCAN+rVV10": 6.54, "HSE06-D3(BJ)": 7.48}}, {"state": "the path's start", "is": "a minimum", "energy_eV": -0.29, "lengths_Å": {"B83–Ge2": 3.86, "B83–B84": 1.74, "B83–H85": 1.31, "B84–H86": 1.32, "B83–H87": 1.21}, "bonded_neighbours_Å": {"Ge2": "Ge5 2.42, Si4 2.44, Si14 2.49", "B83": "H88 1.19, H87 1.21, H86 1.31, H85 1.31, B84 1.74", "B84": "H90 1.19, H89 1.19, H85 1.32, H86 1.32, B83 1.74", "H85": "B83 1.31, B84 1.32", "H86": "B83 1.31, B84 1.32"}, "loewdin_charges_e": {"Ge2": -0.18, "B83": -0.17, "B84": -0.15, "H85": 0.23, "H86": 0.21, "mean of all atoms": 0.04}, "gap_eV": {"r²SCAN+rVV10": 1.35, "HSE06-D3(BJ)": 1.77}, "dipole_e_Å": 0.07}, {"state": "the saddle", "is": "a saddle", "energy_eV": 0.32, "lengths_Å": {"B83–Ge2": 2.41, "B83–B84": 1.96, "B83–H85": 1.95, "B84–H86": 1.36, "B83–H87": 1.29}, "angles_deg": {"B84–B83–Ge2": 122, "H85–B83–Ge2": 158, "H87–B83–Ge2": 107}, "imaginary_wavenumber_per_cm": 272, "bonded_neighbours_Å": {"Ge2": "Si4 2.41, Si14 2.44, B83 2.41, Ge5 2.45", "B83": "H88 1.18, H86 1.27, H87 1.29, B84 1.96, Ge5 2.36, Ge2 2.41", "B84": "H90 1.20, H89 1.20, H85 1.21, H86 1.36, B83 1.96", "H85": "B84 1.21", "H86": "B83 1.27, B84 1.36"}, "loewdin_charges_e": {"Ge2": -0.08, "B83": -0.19, "B84": -0.36, "H85": 0.11, "H86": 0.19, "mean of all atoms": 0.04}, "gap_eV": {"r²SCAN+rVV10": 1.84, "HSE06-D3(BJ)": 2.24}, "dipole_e_Å": -0.39, "other_bonds_since_the_reactants": "Ge5–B83 and Ge5–H87 formed"}, {"state": "intermediate 1", "is": "a minimum", "energy_eV": 0.27, "lengths_Å": {"B83–Ge2": 2.18, "B83–B84": 2.15, "B83–H85": 2.37, "B84–H86": 1.4, "B83–H87": 1.35}, "other_bonds_since_the_reactants": "Ge5–B83 and Ge5–H87 formed"}, {"state": "the path's end", "is": "no minimum, but the point to which the atoms were dragged", "energy_eV": 0.75, "lengths_Å": {"B83–Ge2": 2.16, "B83–B84": 3.7, "B83–H85": 3.71, "B84–H86": 2.89, "B83–H87": 1.37}, "other_bonds_since_the_reactants": "Ge5–B83 and Ge5–H87 formed"}, {"state": "the surface after the step", "is": "a minimum", "lengths_Å": {"B83–Ge2": 2.15, "B83–H87": 1.37}, "stiff_vibrations_per_cm": [1401, 1574, 2153, 2553, 2669], "bonded_neighbours_Å": {"Ge2": "B83 2.15, Si4 2.39, Si14 2.41, Ge5 2.46", "B83": "H88 1.19, H86 1.19, H87 1.37, Ge2 2.15, Ge5 2.30", "H86": "B83 1.19"}, "loewdin_charges_e": {"Ge2": 0.01, "B83": -0.41, "H86": 0.09, "mean of all atoms": 0.04}, "gap_eV": {"r²SCAN+rVV10": 1.86, "HSE06-D3(BJ)": 2.26}, "band_edges_from_the_vacuum_eV": {"r²SCAN+rVV10": {"highest_filled": -5.35, "lowest_empty": -3.49}, "HSE06-D3(BJ)": {"highest_filled": -5.56, "lowest_empty": -3.29}}, "dipole_e_Å": -0.14, "other_bonds_since_the_reactants": "Ge5–B83 and Ge5–H87 formed"}, {"state": "the leaving gas", "is": "a molecule of BH₃", "stiff_vibrations_per_cm": [2560, 2691, 2692], "bonded_neighbours_Å": {"B84": "H85 1.19, H90 1.19, H89 1.19", "H85": "B84 1.19"}, "loewdin_charges_e": {"B84": 0.02, "H85": 0.06, "mean of all atoms": 0.05}, "homo_lumo_gap_eV": {"r²SCAN+rVV10": 6.27, "HSE06-D3(BJ)": 7.17}}]}, "structures": {"about": "Positions in Å of the reacting groups and the atoms that hold them, with the vacuum along +z. The slab is periodic in its plane, so two bonded atoms may be printed a cell apart. The minima and saddles are r²SCAN+rVV10's.", "the path's start": "Ge2 3.71 1.04 15.33; Si4 1.95 2.67 14.89; Ge5 5.58 2.38 14.56; Si14 3.88 0.05 13.05; B83 5.83 3.54 17.37; B84 4.66 4.06 18.56; H85 5.81 4.58 18.17; H86 4.66 3.04 17.72; H87 5.73 3.96 16.24; H88 6.70 2.80 17.67; H89 4.78 3.64 19.66; H90 3.79 4.80 18.25", "the saddle": "Ge2 3.69 1.12 15.20; Si4 1.91 2.71 14.86; Ge5 5.66 2.45 14.58; Si14 3.87 -0.01 13.04; B83 5.04 2.26 16.85; B84 4.23 3.38 18.24; H85 5.44 3.45 18.34; H86 3.87 2.63 17.17; H87 5.70 3.18 16.24; H88 5.68 1.39 17.31; H89 3.71 2.71 19.09; H90 3.70 4.39 17.89", "the surface after the step": "Ge2 3.67 1.18 15.12; Si4 1.89 2.74 14.85; Ge5 5.70 2.48 14.62; Si14 3.87 -0.03 13.05; B83 4.85 2.04 16.71; H86 4.04 2.70 17.28; H87 5.62 3.07 16.24; H88 5.62 1.31 17.26"}, "notes_on_the_results": {"doubts": ["Another proposed path, which might be lower, came to nothing in DFT. What was to leave only moved into another bond."]}, "run_times": ["relaxations with the learned potential PET-MAD and D3(BJ) (82 atoms): 38 s on 8 vCPUs (Intel Xeon).", "search for the step's paths with the learned potential PET-MAD and D3(BJ) (90 atoms): 3,312 s on 16 vCPUs (AMD EPYC).", "r²SCAN+rVV10 relaxation in our DFT code, with the learned potential PET-MAD choosing the steps, 11 runs (82 to 90 atoms): 55 to 138 s each on 16 vCPUs (AMD EPYC, AMD EPYC 9755, Intel Xeon).", "r²SCAN+rVV10 single point in our DFT code, with a search for lower electronic states, 19 runs (82 to 90 atoms): 59 to 141 s each on 16 vCPUs (AMD EPYC, AMD EPYC 9755).", "r²SCAN+rVV10 relaxation of a molecule in our DFT code, with the learned potential PET-MAD choosing the steps, 3 runs (4 to 8 atoms): 18 to 26 s each on 8 vCPUs (AMD EPYC, AMD EPYC 9755).", "r²SCAN+rVV10 single point of a molecule in our DFT code, with a search for lower electronic states, 3 runs (4 to 8 atoms): 19 to 38 s each on 8 vCPUs (AMD EPYC, AMD EPYC 9755).", "r²SCAN+rVV10 search for saddles and their ends in our DFT code, with the learned potential PET-MAD choosing the steps, 2 runs (90 atoms): 1,191 to 2,950 s each on 16 vCPUs (AMD EPYC 9755, Intel Xeon).", "search for the lowest product with the learned potential PET-MAD and D3(BJ) (90 atoms): 170 s on 16 vCPUs (AMD EPYC).", "rev-vdW-DF2 single point in our DFT code, with a search for lower electronic states, 2 runs (82 to 86 atoms): 45 to 80 s each on 16 vCPUs (AMD EPYC).", "RPBE single point in our DFT code, with a search for lower electronic states, 2 runs (82 to 86 atoms): 50 to 53 s each on 16 vCPUs (AMD EPYC, Intel Xeon).", "HSE06-D3(BJ) single point in our DFT code, with a search for lower electronic states, 2 runs (82 to 86 atoms): 18 s each on one H200.", "ωB97M-V single point in our DFT code, with a search for lower electronic states (86 atoms): 45 s on one H200.", "rev-vdW-DF2 single point of a molecule in our DFT code, with a search for lower electronic states, 3 runs (4 to 8 atoms): 9 to 24 s each on 8 vCPUs (AMD EPYC, AMD EPYC 9755).", "RPBE single point of a molecule in our DFT code, with a search for lower electronic states, 3 runs (4 to 8 atoms): 6 to 19 s each on 8 vCPUs (AMD EPYC, AMD EPYC 9845).", "HSE06-D3(BJ) single point of a molecule in our DFT code, with a search for lower electronic states, 3 runs (4 to 8 atoms): 13 to 21 s each on 8 vCPUs (AMD EPYC, AMD EPYC 9755).", "rev-vdW-DF2 single points on 3 structures in our DFT code, with a search for lower electronic states, 2 runs (90 atoms): 264 to 266 s each on 16 vCPUs (AMD EPYC, AMD EPYC 9755).", "RPBE single points on 3 structures in our DFT code, with a search for lower electronic states, 2 runs (90 atoms): 150 to 194 s each on 16 vCPUs (AMD EPYC, AMD EPYC 9755).", "HSE06-D3(BJ) single points on 3 structures in our DFT code, with a search for lower electronic states (90 atoms): 56 s on one H200.", "r²SCAN+rVV10 force constants by finite differences in our DFT code, 8 runs (82 to 90 atoms): 302 to 1,308 s each on 16 vCPUs (AMD EPYC, AMD EPYC 9755, Intel Xeon).", "r²SCAN+rVV10 force constants by finite differences in our DFT code, 3 runs (4 to 8 atoms): 58 to 89 s each on 8 vCPUs (AMD EPYC, AMD EPYC 9755).", "search for paths from the adsorbed complex with the learned potential PET-MAD and D3(BJ) (90 atoms): 1,599 s on 8 vCPUs (AMD EPYC 9755).", "r²SCAN+rVV10 search for a saddle in our DFT code, with the learned potential PET-MAD choosing the steps, 2 runs (90 atoms): 265 to 267 s each on 16 vCPUs (AMD EPYC 9755).", "HSE06-D3(BJ) single points on 3 structures in our DFT code, with a search for lower electronic states (90 atoms): 2,725 s on 16 vCPUs (AMD EPYC 9755).", "single points of a molecule or a capped cluster in HSE06-D3(BJ), ωB97M-V, r²SCAN+rVV10, in a triple-zeta basis, in our DFT code, 6 runs (4 to 26 atoms): 3 to 66 s each on 8 vCPUs (AMD EPYC, AMD EPYC 9755).", "CCSD(T) of a molecule or a capped cluster in a triple-zeta basis, with MP2 in a quadruple-zeta one, in our DFT code, 2 runs (18 to 22 atoms): 68 to 249 s each on 16 vCPUs (AMD EPYC, AMD EPYC 9755).", "CCSD(T) of a molecule or a capped cluster in a triple-zeta basis, with MP2 in a quadruple-zeta one, in our DFT code, 2 runs (4 to 8 atoms): 5 to 6 s each on 8 vCPUs (AMD EPYC, AMD EPYC 9755).", "CCSD(T) of a molecule or a capped cluster in a triple-zeta basis, with MP2 in a quadruple-zeta one, in our DFT code, 2 runs (26 atoms): 174 to 186 s each on 32 vCPUs (AMD EPYC 9755)."]}